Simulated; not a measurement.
{"formula": "Ti2Pd4Zn3", "space_group": "C2/m", "property": "orbital make-up of the electronic states", "method": {"name": "r²SCAN, with Löwdin's projections of the states", "program": "our DFT code", "known_error": "In our tests on 61 crystals, our DFT code and VASP agreed within 0.05 eV on a centre and 1 point on a share nine times in ten, but another choice of orbitals often changes a share by 10 to 60% of itself, and typically moves a centre by 0.1 eV, or by 0.3 for an early metal's d and 0.7 for a metal's p."}, "notes": ["Our DFT code projects the states on free atoms' orbitals, made orthogonal by Löwdin's method, and our own script averages over energy, so counts and shares are approximate.", "A shell's centre is the mean energy of the middle 80% of its filled states, over all its element's atoms, and its marks are the means around their 10% and 90% points. Its count includes its share of the bonds, so a formally empty shell has one too.", "In our tests against measurement (in arXiv:1505.05245 and arXiv:2007.11150), r²SCAN put the d states of Zn and Cd 1.6 to 3.2 eV too high.", "Energies are from the Fermi level, and states are counted down to −12 eV, or −17 for Ti 3d and Zn 3d. A shell may have gaps between its marks, so its centre is a mean and needn't be a level. Weight in a distant band can pull a mark far out, and the centre too.", "Densities of states are of both spins, and are converged to about 5%, except beside narrow peaks and in dips. Those at the Fermi level are averaged over about 0.1 eV, so beside a steep edge they take in its tail.", "The rest of the states lies in shells that aren't named, such as most elements' outer s, or in no orbital, as between the atoms. Most metals' empty p shells aren't projected on, so their neighbours' counts and shares take in part of that weight."], "values": {"filled_shells": {"Ti 3d": {"electrons_per_atom": 2.9, "centre_eV": -2.45, "lower_mark_eV": -5.6, "upper_mark_eV": -0.5}, "Pd 4d": {"electrons_per_atom": 9.3, "centre_eV": -3.97, "lower_mark_eV": -5.6, "upper_mark_eV": -2.5}, "Zn 3d": {"electrons_per_atom": 10.0, "centre_eV": -7.79, "lower_mark_eV": -8.1, "upper_mark_eV": -7.2}}, "states_at_the_fermi_level_per_eV_per_atom": 0.44, "mean_states_per_eV_per_atom_in_ranges_from_the_fermi_level": {"−1.5 to 0 eV": 0.39, "−0.3 to 0 eV": 0.24, "0 to 0.3 eV": 0.92, "0 to 1.5 eV": 1.0}, "shares_at_the_fermi_level_percent": {"Ti 3d": 60, "Pd 4d": 16, "Zn 3d": 1, "the rest": 24}, "states_at_the_fermi_level_per_eV_per_atom_of_its_element": {"Ti 3d": 1.19, "Pd 4d": 0.16, "Zn 3d": 0.009}}, "structure": {"cell": {"a": 8.406, "b": 3.881, "c": 8.306, "beta": 105.31}, "sites": [["Ti", "4i", 0.3256, 0, 0.7801], ["Pd", "4i", 0.0151, 0, 0.3315], ["Pd", "4i", 0.3375, 0, 0.1106], ["Zn", "2a", 0, 0, 0], ["Zn", "4i", 0.3416, 0, 0.4437]], "relaxed_in": "r²SCAN", "starting_structure": "a calculated one from the Alexandria database"}, "ground_state": {"method": "r²SCAN", "program": "our DFT code", "energy_above_hull_meV_per_atom": 21, "magnetic_order": "none"}, "notes_on_the_results": {"notes": ["Within 1.5 eV of the Fermi level the density of states, per eV and atom and averaged over about 0.1 eV, is highest (1.39) at +0.80 eV. It stays above half of that from +0.08 to +1.28 eV. Within 1.5 eV of the Fermi level it is lowest (0.19) at −0.25 eV."]}, "run_times": {"this_property": ["Our DFT code, r²SCAN single point with density of states (9 atoms, 500 k-points, 2,888-point k-mesh for the density of states): 40 s on 16 vCPUs (AMD EPYC)."]}}